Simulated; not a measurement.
{"property": "XPS core-level shifts at a defect", "host": "4H-SiC", "formula": "SiC", "space_group": "P6_3mc", "defect": "an interstitial C next to an interstitial C", "symbol": "C_i–C_i(+2)", "charge": 2, "series": ["Core-level shifts of the host's atoms around native defects in 4H-SiC"], "method": "Every value is calculated by DFT, and not measured, in the plane-wave PAW program VASP 6.6.1. The cell has 160 sites, on a lattice from r²SCAN in our DFT code, with one mean-value k-point, a cutoff of 410 eV and the PAW files C and Si_GW. The start is the lowest state of this charge in an earlier search of many sites, shapes and spins, in r²SCAN and HSE06. Its relaxation is in the meta-GGA r²SCAN, as a closed shell. That state's bonds, charges and core levels are used to choose at most three atoms, within 5.5 Å of the defect. On that structure, r²SCAN, the screened hybrid HSE06 and the GGA PBEsol give each one's binding energy as the difference of two total energies (ΔSCF), without and with a whole core hole. Its electron leaves the cell, the valence electrons relax, and the atoms and the other core electrons are held. The hole has no spin, and there is no spin–orbit coupling. Such an energy holds a constant of the PAW file, so only its shift is given, from a reference in the same supercell. Our own code aligns each cell with the perfect one by its far atoms' core levels, and takes out the potential of a charged defect's images, as Kumagai and Oba's point charges (Phys. Rev. B 89, 195205) in the crystal's calculated static permittivity. Bader charges are from critic2, with the smooth valence density summed in the whole density's basins, so they can differ from all-electron ones. The warm-ups start from neutral atoms' density, which in a charged cell draws a harmless warning from VASP's mixer (BRMIX).", "definitions": "A positive shift is to a higher binding energy. It's that between two peaks of one sample, with one Fermi level, in the limit of few defects. A defect that moves the Fermi level also moves all the peaks together, which isn't counted. A charged defect's own potential is counted, with no screening by free carriers or by a nearby defect of the other sign. The initial-state part is from the Kohn–Sham core level in the ground state, and the screening part is the rest, which is negative where the electrons screen the hole better than at the reference. The final state is the one that an SCF with a closed shell reached, and there are no satellites, widths or intensities. Few atoms lie beside a dilute defect, so a shift doesn't show that its peak could be seen. A small v is a vacancy.", "lab_check": "This method missed its lab check, whose mark was a mean miss of 25%. On 36 shifts of a host's atom with one or two known bonds changed, r²SCAN's mean miss was 0.63 eV, or 56% of the measured shifts' mean size (59% in HSE06 and 52% in PBEsol). Of the 34 that were measured at 0.3 eV or more, it gave 33 the right sign and 1 almost no shift, but it gave the smaller shift of Si–H in silicon the wrong sign. All are lines of O, C, Si, Ge or As, so no metal's line was checked, and none was measured at a lone defect in a bulk crystal. They are of the same bond at a surface, at an interface or in a film, where its strain, screening and charge differ. Our shift was too large in 13 of the 14 where our defect was charged (mostly O–H), and too small in 15 of the 22 where it was neutral. On 6 shifts between two forms of a guest, mostly in heavily doped or implanted samples, r²SCAN's mean miss was 2.55 eV (89%), with every sign right. Most of that miss is from two shifts in SiO₂ between forms of opposite charge, which it made about 2.5 times too large.", "known_error": "In our tests in r²SCAN, a cell about twice as large moved 35 shifts at 16 charged defects by a mean 0.02 eV (1.5% of their mean size) and at most 0.08, and 12 shifts at 6 neutral ones by a mean 0.04 eV (6%) and at most 0.15, at a deep defect in silicon. A cutoff of 600 eV with harder PAW files for the light elements moved 20 shifts by a mean 0.01 eV (0.7%). Like atoms' core levels in the perfect cells differ by up to 0.04 eV, and mostly by under 0.01, so a shift of under 0.1 eV means little. Searching 61 defects again, with three times the random moves, found a lower state at 7 of their 183 stable charges (4%).", "notes": ["In our tests on a few gas molecules, the frozen core of this PAW file for Si made Si 2p shifts about 10% larger than all-electron ΔSCF's in PySCF with bonds to F or Cl, and about 20% with bonds to O."], "lines": [{"line": "C 1s", "atom": "C2", "which": "part of the defect itself, on no site of C's own or sharing one", "neighbours_in_r²SCAN": "2 C at 1.29 to 1.41 Å and 2 Si at 1.89 to 1.98 Å", "against": "the mean line of C's sites in the perfect crystal", "note": "With the hole the lowest empty level lies only 0.19 eV in r²SCAN above the highest filled one, at this k-point, and the far atoms feel only part of the charge that they do of a hole in the perfect crystal (52% in r²SCAN). So some charge may have fallen towards that hole, or another final state may lie close by, and this shift is less sure.", "shift_eV": {"r²SCAN": 2.57, "HSE06": 2.72}, "no_value": {"PBEsol": "With the core hole, the far atoms feel about half of the usual charge or less, by a rough test of ours. So unless a filled defect level is only polarised, the valence band may have given the defect much of an electron, leaving a hole spread over the cell, whose energy this cell can't give."}, "agreement_between_methods": "The two methods agree on the sign. They span 0.15 eV, or 6% of their mean size.", "parts_in_r²SCAN_eV": {"initial_state": 2.78, "screening": -0.21}, "alignment_and_images_included_in_r²SCAN_eV": 0.75, "reference_sites_in_r²SCAN": [{"share": 0.5, "neighbours": "4 Si at 1.88 to 1.90 Å", "Bader_charge_e": -2.73, "shift_from_the_mean_eV": -0.03}, {"share": 0.5, "neighbours": "4 Si at 1.89 Å", "Bader_charge_e": -2.73, "shift_from_the_mean_eV": 0.03}]}, {"line": "Si 2p", "atom": "Si5", "which": "the Si whose bonds the defect changes most, or one of several such, which is on or near a site of its own, 1.8 Å from the nearest part of the defect", "neighbours_in_r²SCAN": "5 C at 1.79 to 1.98 Å and 2 Si at 2.63 Å", "against": "the line of Si on the same kind of site in the perfect crystal", "note": "With the hole the far atoms feel only part of the charge that they do of a hole in the perfect crystal (57% in r²SCAN and 56% in PBEsol). So some charge may have fallen towards that hole, or another final state may lie close by, and this shift is less sure.", "shift_eV": {"r²SCAN": 1.29, "HSE06": 1.4, "PBEsol": 1.21}, "shift_from_the_mean_line_of_all_its_sites_eV": {"r²SCAN": 1.3, "HSE06": 1.42, "PBEsol": 1.23}, "agreement_between_methods": "The three methods agree on the sign. They span 0.19 eV, or 15% of their mean size.", "parts_in_r²SCAN_eV": {"initial_state": 1.43, "screening": -0.14}, "alignment_and_images_included_in_r²SCAN_eV": 0.74, "reference_sites_in_r²SCAN": [{"share": 0.5, "neighbours": "4 C at 1.88 to 1.89 Å", "Bader_charge_e": 2.74, "shift_from_the_mean_eV": -0.02}, {"is_this_atom's": true, "share": 0.5, "neighbours": "4 C at 1.89 to 1.90 Å", "Bader_charge_e": 2.73, "shift_from_the_mean_eV": 0.02}]}], "structure_in_r²SCAN": {"shape": "One C lies 0.91 Å from a 4-fold site of C, with 2 C at 1.29 to 1.41 Å and 2 Si at 1.89 to 1.98 Å. One C lies between the sites, with 2 C at 1.29 to 1.36 Å and 1 Si at 1.83 Å. Those two atoms are 1.29 Å apart. Of the host's other atoms, these have drawn apart: Si–C from 1.88 to 2.82 Å and C–Si from 1.89 to 2.99 Å. The site of C that holds C and C is of kind 1 of 2, which has 4 Si at 1.88 to 1.90 Å in the perfect crystal. The site of C that holds C and C is of kind 2 of 2, which has 4 Si at 1.89 Å in the perfect crystal.", "largest_force_eV_per_Å": 0.03, "triplet_above_the_closed_shell_at_this_structure_and_k_point_eV": 0.99, "nearest_and_most_shifted_atoms": {"columns": "atom, x, y and z (Å from the defect's middle), and initial-state shift (eV; C 1s and Si 2p) from its own site in the perfect crystal, or for one of the defect's own atoms from its reference", "rows": ["C1 0.161 0.092 -0.620 +2.74", "C2 -0.161 -0.092 0.620 +2.78", "C3 1.085 0.631 -1.455 +1.66", "C4 -1.290 -0.740 1.167 +1.57", "Si5 -1.427 -0.817 -0.713 +1.43", "Si6 1.077 0.629 1.848 +1.27", "Si7 2.485 -0.452 -0.730 +0.93", "Si8 0.843 2.384 -0.731 +0.93", "C9 2.422 -0.431 1.161 +0.94", "C10 0.829 2.322 1.162 +0.94", "Si11 -0.888 -2.399 1.864 +0.64", "Si12 -2.524 0.437 1.865 +0.64", "C13 -0.876 -2.387 -1.387 +1.05", "C14 -2.512 0.442 -1.388 +1.04", "Si15 0.808 0.472 -3.326 +0.85", "C16 0.722 -3.088 1.181 +0.88", "C17 0.752 0.438 3.649 +1.11"]}, "primitive_cell_Å": ["3.0779 0.0000 0.0000", "-1.5390 2.6655 0.0000", "0.0000 0.0000 10.0772"], "supercell_matrix": [[0, 4, 0], [2, -1, -1], [-5, -2, 0]], "nearest_image_Å": 12.3}, "run_times": ["r²SCAN relaxation in VASP, with core levels and a triplet's single point (162 atoms): 793 s on 16 vCPUs (AMD EPYC).", "r²SCAN relaxation of the perfect cell in VASP, with core levels and Bader charges (160 atoms): 369 s on 16 vCPUs (AMD EPYC).", "r²SCAN single point in VASP, and its Bader charges in critic2, 2 runs (160 to 162 atoms): 228 to 229 s each on 16 vCPUs (AMD EPYC).", "r²SCAN single points without a core hole and with each, in VASP, from a semilocal warm-up, 3 runs (160 to 162 atoms): 379 to 752 s each on 16 vCPUs (AMD EPYC).", "HSE06 single point without a core hole, in VASP, from a semilocal warm-up, 2 runs (160 to 162 atoms): 651 to 659 s each on 16 vCPUs (AMD EPYC).", "HSE06 single point with a core hole, in VASP, from a semilocal warm-up, 6 runs (160 to 162 atoms): 397 to 755 s each on 16 vCPUs (AMD EPYC, Intel Xeon).", "PBEsol single points without a core hole and with each, in VASP, from a semilocal warm-up, 3 runs (160 to 162 atoms): 191 to 441 s each on 16 vCPUs (AMD EPYC, Intel Xeon).", "PBEsol single point without a core hole, in VASP, from a semilocal warm-up (160 atoms): 72 s on 16 vCPUs (AMD EPYC)."]}